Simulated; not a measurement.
{"fragment": "ZrBr3", "formula": "ZrBr3", "face": "ZrSi₂(021)", "about": "Part of a network of reactions for the thermal atomic layer deposition of ZrSi2 on itself. The slab was cut from the crystal at rev-vdW-DF2's lattice (a = 3.698, b = 14.789, c = 3.674 Å), and is 8.9 Å thick, with its lowest 56% of atoms held and Si outermost. In rev-vdW-DF2 it had the lowest surface energy, by only 2.8%, of 36 endings of 9 low-index faces that aren't polar, each in its smallest cell, at chemical potentials midway between those of the film's equilibria with its two neighbouring solids. In rev-vdW-DF2's tests of this slab with Cl, CO and an adatom, a finer k-mesh than the energies' moved an energy of adsorption by up to 0.02 eV (1.3%), a wider cell (where the site was the same) by 0.03 eV (2.3%), and more held layers by 0.10 eV (7.1%), where the percentages are of those energies' mean size. By rev-vdW-DF2's static energies this ending would take up more Si even at the film's Si-poor limit, so a lone fragment here binds to a face that would probably be partly covered.", "method": "Plane-wave PAW DFT. rev-vdW-DF2 made the structures and vibrations, from starts that learned potentials proposed, and r²SCAN+rVV10, optB88-vdW and RPBE are single points on those structures. optB88-vdW is close kin to rev-vdW-DF2, so their agreement shows little, and RPBE has no dispersion, so it binds large fragments too weakly. A star marks what is adsorbed. Each fragment is alone in its cell on a clean face, where a film that grows is crowded and rough. Energies are electronic, with no zero-point energy unless they say so. The slab is Zr18Si36, with its lowest 30 atoms held, in a cell of 0.92 nm² by 27.5 Å, with a dipole correction. Its k-mesh is 2×2 shifted for structures and 3×3 for energies, which are extrapolated from a Gaussian smearing of 0.2 eV. Each energy had a search for lower electronic states. rev-vdW-DF2's also tested for a magnet, and the other methods have spin only where it found one. Free molecules and solids were relaxed in rev-vdW-DF2 too, in cells and meshes of their own, and each method has one cutoff for them and the slab. Atoms count as bonded within 1.22 times the sum of their covalent radii plus 0.1 Å, and hollows of different stacking aren't told apart. Wavenumbers are with the slab held still, so by the reduced mass the stretch of a bond to one of its atoms is too low, by up to about half where that atom is much the lighter.", "search": "The learned potential PET-MAD relaxed 112 starts, which were made by docking it at random sites. It then tried 64 changes to the lowest. Another learned potential relaxed 144 more starts. DFT relaxed 6 of the proposed structures.", "known_errors": ["Against 9 binding energies of H, O and small molecules on Ru, Rh and Ir, derived from measurements, the mean absolute error was 0.33 eV (29% of the mean size) in rev-vdW-DF2, 0.49 (43%) in r²SCAN+rVV10, 0.33 (29%) in optB88-vdW and 0.29 (25%) in RPBE. In rev-vdW-DF2, all of them were too strong. RPBE's error is mostly that of NH₃ and two alkanes, which it binds too weakly or not at all. In rev-vdW-DF2, 7 differences between them of over 0.2 eV (0.61 on average) were 25% off, and 100% had the right sign. So rev-vdW-DF2 missed our pass mark (0.2 eV and 25%, with differences under 50% off and 85% right in sign). Trends between faces are barely tested. No measured case had a halogen, a precursor or a large ligand, or was on Mo or a compound.", "In all 26 whole reactions that were checked against tabulated enthalpies (of metal halides, carbonyls and RuO₄), all four methods put the way from the gaseous precursor to the film too far uphill, by a mean 1.6 to 1.9 eV a molecule (47% to 57% of the mean size). Their spread doesn't show this error, and how it's shared among the steps is unknown.", "A random 75 early fragments were searched again, about three times as hard and from another seed. In rev-vdW-DF2 that found a state over 0.1 eV lower (3% of a mean formation energy) in 6 of them, by at most 0.8 eV. The larger ones among them had had about 50 to 65 starts on PET-MAD, where later ones have 112."], "first_starts_that_became_something_else_on_PET-MAD": {"ZrBr2* + Br*": 4}, "adsorption_energy_eV": {"reaction": "ZrBr3(g) → ZrBr3*", "unpaired_electrons_in_the_gas": 1, "rev-vdW-DF2": -3.65, "r²SCAN+rVV10": -3.59, "optB88-vdW": -3.53, "RPBE": -2.03, "range": "1.62 eV, 51% of their mean size (0.12 eV without RPBE)", "signs": "agree"}, "formation_energy_eV": {"reaction": "Zr(solid) + 3 HBr(g) → ZrBr3* + 1.5 H2(g)", "rev-vdW-DF2": -6.37, "r²SCAN+rVV10": -6.71, "optB88-vdW": -6.5, "RPBE": -5.0, "range": "1.71 eV, 28% of their mean size (0.34 eV without RPBE)", "signs": "agree"}, "desorption": {"about": "Whole, by detailed balance with an ideal gas, assuming that every collision sticks with no barrier, on 15 sites a nm². It may react sooner. The adsorbate's atoms vibrate harmonically on a rigid slab, with imaginary modes and those under 50 cm⁻¹ raised to that, which understates the entropy of what is loosely bound.", "°C": [200, 300, 400], "rev-vdW-DF2_zero_point_change_on_adsorbing_eV": 0.02, "free_energy_of_adsorption_at_10_Pa_eV": {"rev-vdW-DF2": [-2.2, -1.91, -1.62], "r²SCAN+rVV10": [-2.14, -1.85, -1.57], "optB88-vdW": [-2.08, -1.8, -1.51], "RPBE": [-0.59, -0.3, -0.01]}, "log10_rate_constant_per_s": {"rev-vdW-DF2": [-19.8, -13.2, -8.6], "r²SCAN+rVV10": [-19.1, -12.7, -8.2], "optB88-vdW": [-18.6, -12.2, -7.8], "RPBE": [-2.6, 1.0, 3.5], "range": [17.2, 14.2, 12.1], "range_without_RPBE": [1.2, 1.0, 0.8]}}, "in_rev-vdW-DF2": {"bonded": "Zr to 3 Si and 3 Zr; Br to 1 Zr (×3)", "bonds_to_the_slab_Å": {"Zr1–Si(s)": [2.63, 2.63, 2.93], "Zr1–Zr(s)": [3.38, 3.38, 3.5], "Br2–Zr(s)": [2.94], "Br3–Zr(s)": [2.94], "Br4–Zr(s)": [3.18]}, "own_bonds_Å": {"Zr1–Br2": 2.67, "Zr1–Br3": 2.67, "Zr1–Br4": 2.57}, "bader_charge_e": -0.13, "bader_charges_e": {"Zr1": 1.65, "Br2": -0.6, "Br3": -0.6, "Br4": -0.56}, "work_function_eV": {"clean": 4.95, "with_it": 5.07}, "d_band_centre_of_the_bonded_atoms_when_clean_eV": 1.3, "largest_move_of_a_slab_atom_Å": 0.24, "wavenumbers_cm-1": "47 56 61 69 79 80 93 117 128 198 199 246", "poses_and_their_eV_above_it_on_the_structures_mesh": [["Zr to 3 Si and 3 Zr; Br to 1 Zr (×3)", 0.0], ["Zr to 2 Si and 2 Zr; Br to 1 Zr (×2)", 0.66]], "structure_Å": "Zr1 0.00 0.00 1.01; Br2 -0.43 2.47 1.95; Br3 -2.44 -0.54 1.95; Br4 1.98 -1.33 1.96; Si(s) -0.08 0.05 -1.92; Zr(s) 2.25 -1.51 -1.20; Zr(s) -2.71 -0.41 -0.97; Zr(s) -0.64 2.66 -0.97; Si(s) 1.77 1.22 -0.51; Si(s) -0.46 -2.10 -0.51"}, "run_times": ["a search for a fragment's poses with the learned potential PET-MAD (58 atoms): 388 s on 16 vCPUs (Intel Xeon).", "relaxations with a learned potential, and not DFT (58 atoms): 19 s on one shared H100.", "rev-vdW-DF2 relaxation of a slab, 7 runs (54 to 58 atoms): 18 to 78 s each on 16 vCPUs (AMD EPYC).", "rev-vdW-DF2 single point on a slab, with a search for lower electronic states, 3 runs (54 to 58 atoms): 10 to 352 s each on 16 vCPUs (AMD EPYC, Intel Xeon).", "r²SCAN+rVV10 single point on a slab, with a search for lower electronic states, 2 runs (54 to 58 atoms): 82 to 227 s each on 16 vCPUs (Intel Xeon).", "optB88-vdW single point on a slab, with a search for lower electronic states, 2 runs (54 to 58 atoms): 24 to 75 s each on 16 vCPUs (AMD EPYC, Intel Xeon).", "RPBE single point on a slab, with a search for lower electronic states, 2 runs (54 to 58 atoms): 25 to 42 s each on 16 vCPUs (Intel Xeon).", "rev-vdW-DF2 force constants of an adsorbate by finite differences in the DFT code (58 atoms): 408 s on 16 vCPUs (Intel Xeon)."]}